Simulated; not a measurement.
{"formula": "K2NaVBr6", "space_group": "Fm-3m", "property": "relaxed structure and formation energy", "method": {"name": "r²SCAN+U+rVV10 (U = 1 eV on V)", "program": "dft", "known_error": "On oxides and halides with a U in our tests, it missed measured formation enthalpies by 0.03 eV per atom and volumes by 2% on average. Its competing phases and elements may have used any of our builds. Put on one zero, their energies agreed within 0.13 meV per atom in nine of ten, but about one magnetic run in fifty ended in another state."}, "notes": ["A learned potential took the relaxation's first steps, and DFT finished it. No distortion of lower symmetry was looked for, except any that an order of spins or orbitals brings, so the crystal may be unstable against one.", "The hull is built from a list of measured and predicted phases of these elements, in the same method. Most of those were relaxed by a learned potential and then loosely by DFT, which in a few left the potential's cell as it was.", "The energies of the metals with a U, and of O₂, F₂ and Cl₂, each have a shift that is fitted to measured formation enthalpies.", "The formation energy is relative to bcc K, bcc Na, V's fitted energy and solid Br₂.", "Our list of phases has no other structure of this formula, so none was compared.", "Its gap is called direct or indirect in the zone of the magnetic cell, which is twice as large as the crystal's primitive cell and folds its bands.", "In our tests on five chlorides and bromides, the gap in r²SCAN with a U was up to 1.5 eV too narrow.", "r²SCAN+U+rVV10 can choose the wrong magnetic order, or give one to a crystal that really has none."], "caution": "Some of these results are doubtful; see the notes after them.", "values": {"formation_energy_eV_per_atom": -1.542, "energy_above_hull_meV_per_atom": 36, "band_gap_eV": 1.47, "gap_is_direct": false, "least_direct_gap_eV": 1.56, "density_g_per_cm3": 3.47, "volume_Å3_per_atom": 30.23, "magnetic_order": "antiferromagnetic", "kind_of_order_is_decided_in_this_method": false, "net_moment_μB_per_formula_unit": 0.0, "dimensions_of_bonding": 3, "is_polar": false, "nearest_neighbours_Å": {"V–Br": 2.53, "Na–Br": 2.79, "K–Br": 3.77}, "neighbours": {"K": "12 Br at 3.77 Å [KBr₁₂ cuboctahedron]", "Na": "6 Br at 2.79 Å [NaBr₆ octahedron]", "V": "6 Br at 2.53 Å [VBr₆ octahedron]", "Br": "1 V at 2.53 Å, 1 Na at 2.79 Å and 4 K at 3.77 Å"}, "lowest_mixture_of_other_formulas": [{"formula": "K3V2Br9", "space_group": "P6_3/m", "share_of_atoms": 0.467, "formation_energy_eV_per_atom": -1.456, "structure_is_by_analogy": true}, {"formula": "K3VBr6", "space_group": "R-3c", "share_of_atoms": 0.333, "formation_energy_eV_per_atom": -1.616, "structure_is_by_analogy": true}, {"formula": "NaBr", "space_group": "Fm-3m", "share_of_atoms": 0.2, "formation_energy_eV_per_atom": -1.8, "structure_is_from": "the Materials Project"}], "energy_above_that_mixture_meV_per_atom": 36}, "structure": {"cell": {"a": 10.654}, "sites": [["K", "8c", 0.25, 0.25, 0.25], ["Na", "4a", 0, 0, 0], ["V", "4b", 0.5, 0.5, 0.5], ["Br", "24e", 0.2622, 0, 0]], "relaxed_in": "r²SCAN+U+rVV10 (U = 1 eV on V)", "before_relaxation": {"source": "a calculated one from the Alexandria database", "space_group": "Fm-3m", "cell": {"a": 10.859}, "sites": [["K", "8c", 0.25, 0.25, 0.25], ["Na", "4a", 0, 0, 0], ["V", "4b", 0.5, 0.5, 0.5], ["Br", "24e", 0.2653, 0, 0]]}}, "notes_on_the_results": {"notes": ["Through its 6 Br, Na shares corners with 6 V. Through its 6 Br, V shares corners with 6 Na. That count leaves out K.", "The magnetic order is undecided, since the lowest states are too close to rank with confidence. The spins lie 7.5 Å or more apart and hardly couple, so they would be paramagnetic at all but the lowest temperatures.", "The gap depends on the order: in r²SCAN+U+rVV10 and on the same k-points, another state, with a net moment of 2.0 μB per formula unit, has a gap that is 0.16 eV narrower.", "Occupations of the d shells' natural orbitals, out of 1 for each spin, with U = 1 eV on V: V, majority 0.99 × 2, 0.31 × 2, 0.14 and minority 0.24 × 2, 0.09, 0.07 × 2.", "The electrons with a U may settle in several states, and this is the lowest that a search found in this cell. The orbitals with a U have less symmetry than the starting structure, and the atoms were free to follow."]}, "run_times": {"relaxation_and_ground_state": ["The learned potential PET-OMat, first guess at the structure, which DFT may not use (10 atoms): 8 s on 4 vCPUs (AMD EPYC).", "r²SCAN+U+rVV10 single point (10 atoms, 3×3×3 k-mesh, spin-polarised): 28 s on 4 vCPUs (Intel Xeon).", "r²SCAN+U+rVV10 search for the lowest filling of the orbitals, 2 runs (spin-polarised, light settings): 40 s (20 atoms, 4 k-points) and 2.7 min (10 atoms, 2×2×2 k-mesh) on 4 vCPUs (Intel Xeon).", "r²SCAN+U+rVV10 single point, 6 runs (10 atoms): from 12 s (3×3×3 k-mesh, light settings) to 25 s (4×4×4 k-mesh, spin-polarised, light settings) on 4 vCPUs (Intel Xeon), summing to 1.8 min.", "r²SCAN+U+rVV10 single point, 4 runs (20 atoms, spin-polarised, light settings): from 7 s (15 k-points) to 20 s (32 k-points) on 16 vCPUs (Intel Xeon), summing to 47 s.", "r²SCAN+U+rVV10 relaxation (10 atoms, 3×3×3 k-mesh, spin-polarised, 6 steps): 35 s on 4 vCPUs (Intel Xeon).", "r²SCAN+U+rVV10 relaxation, 4 runs (spin-polarised, 2 steps): from 11 s (10 atoms, 3×3×3 k-mesh) to 25 s (20 atoms, 64 k-points) on 16 vCPUs (Intel Xeon), summing to 66 s.", "r²SCAN+U+rVV10 single point with band energies, 3 runs (20 atoms, 64 k-points, spin-polarised): from 43 s (bands at 15 k-points) to 57 s (bands at 61 k-points) on 16 vCPUs (Intel Xeon), summing to 2.6 min.", "Together these used 97 vCPU-minutes."]}}